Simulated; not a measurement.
{"formula": "RbAuBr2", "space_group": "R-3m", "property": "relaxed structure and formation energy", "method": {"name": "r²SCAN+rVV10", "program": "our DFT code"}, "notes": ["A learned potential took the relaxation's first steps, and DFT finished it. No distortion of lower symmetry was looked for, except any that an order of spins or orbitals brings, so the crystal may be unstable against one.", "The values with spin–orbit coupling rest on a further run, with no atom moved. All the others leave it out. In our tests on six compounds, our DFT code and VASP differed by 0.01 eV per atom on average in the coupling's effect on the formation energy.", "The hull is built from a list of measured and predicted phases of these elements, in the same method. Most of those were relaxed by a learned potential and then loosely by DFT, which in a few left the potential's cell as it was.", "In our tests the cohesive energies of 22 transition metals missed by 0.4 eV per atom on average, and a compound carries its elements' errors in proportion.", "The formation energy is relative to bcc Rb, fcc Au and solid Br₂.", "Our list of phases has no other structure of this formula, so none was compared.", "In our tests on compounds of Rh, Ir, Pd, Pt or Au with oxygen or a halogen, the gap in r²SCAN+rVV10 was typically 30 to 50% narrower than HSE06's, which may itself be too wide.", "With spin–orbit coupling a gap in r²SCAN+rVV10 is usually too narrow, so it needn't be nearer the real one than the gap without."], "structure": {"cell": {"a": 5.422, "c": 22.534}, "sites": [["Rb", "3a", 0, 0, 0], ["Au", "3b", 0, 0, 0.5], ["Br", "6c", 0, 0, 0.3938]], "relaxed_in": "r²SCAN+rVV10", "before_relaxation": {"source": "a calculated one from the Alexandria database", "space_group": "R-3m", "cell": {"a": 5.644, "c": 22.597}, "sites": [["Rb", "3a", 0, 0, 0], ["Au", "3b", 0, 0, 0.5], ["Br", "6c", 0, 0, 0.3928]]}}, "values": {"formation_energy_eV_per_atom": -0.933, "energy_above_hull_meV_per_atom": 164, "cohesive_energy_eV_per_atom": 2.84, "band_gap_eV": 3.56, "gap_is_direct": false, "least_direct_gap_eV": 3.96, "density_g_per_cm3": 3.84, "volume_Å3_per_atom": 47.81, "magnetic_order": "none", "formation_energy_with_spin_orbit_eV_per_atom": -0.912, "band_gap_with_spin_orbit_eV": 3.24, "least_direct_gap_with_spin_orbit_eV": 3.62, "dimensions_of_bonding": 3, "is_polar": false, "nearest_neighbours_Å": {"Au–Br": 2.39, "Rb–Br": 3.41}, "neighbours": {"Rb": "6 Br at 3.41 Å", "Au": "2 Br at 2.39 Å (180° apart)", "Br": "1 Au at 2.39 Å and 3 Rb at 3.41 Å"}, "lowest_mixture_of_other_formulas": [{"formula": "RbAuBr3", "space_group": "C2/m", "share_of_atoms": 0.625, "formation_energy_eV_per_atom": -0.961, "structure_is_from": "the Materials Project"}, {"formula": "RbBr", "space_group": "Pm-3m", "share_of_atoms": 0.25, "formation_energy_eV_per_atom": -1.985, "structure_is_from": "the Materials Project"}, {"formula": "Au", "share_of_atoms": 0.125}], "energy_above_that_mixture_meV_per_atom": 164}, "notes_on_the_results": {"notes": ["The RbBr in the mixture lies 3 meV per atom below its usual form, which is in space group Fm-3m (COD 9009737).", "The relaxed crystal is itself among the listed phases, one from Alexandria.", "No moments survive from a start with parallel spins.", "The band gap is indirect, from the zone-boundary point k = (0, 0, 1.5) to Γ. The least direct gap lies at Γ. Here k is in the reciprocal axes of the conventional cell."], "on_the_method": {"known_error": "On compounds with a large volume per atom in our tests, it missed measured formation enthalpies by 0.06 eV per atom and volumes by 1.7% on average. Its competing phases and elements may have used any of our builds. Put on one zero, their energies agreed within 0.13 meV per atom in nine of ten, but about one magnetic run in fifty ended in another state."}}, "run_times": {"relaxation_and_ground_state": ["The learned potential PET-MAD, first guess at the structure, which DFT may not use (4 atoms): 13 s on 4 vCPUs (AMD EPYC).", "Our DFT code, r²SCAN+rVV10 single point, 2 runs (4 atoms): 5 s (32 k-points) and 7 s (49 k-points, spin-polarised) on 4 vCPUs (Intel Xeon).", "Our DFT code, r²SCAN+rVV10 relaxation, 2 runs (4 atoms): 11 s (196 k-points, 2 steps) and 13 s (49 k-points, 6 steps) on 4 vCPUs (Intel Xeon).", "Our DFT code, r²SCAN+rVV10 single point with band energies, 3 runs (4 atoms, 49 k-points): from 5 s (bands at 11 k-points) to 11 s (bands at 50 k-points) on 4 vCPUs (Intel Xeon), summing to 24 s.", "Our DFT code, r²SCAN+rVV10+SOC single point with band energies (4 atoms, 32 k-points, bands at 10 k-points): 10 s on 4 vCPUs (Intel Xeon).", "Our DFT code, r²SCAN+rVV10+SOC single point with band energies (4 atoms, 32 k-points, with a search for the band edges over many further k-points): 5 s on 16 vCPUs (AMD EPYC).", "Together these used 6.9 vCPU-minutes."]}}